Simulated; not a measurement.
{"formula": "InAl7N8", "space_group": "Cm", "property": "a dopant's or impurity's charge states, levels and formation energy", "of": {"defect": "Sn on In's site"}, "series": ["Guests on In's site in InAl7N8 (Cm)", "Sn on In's site in different crystals"], "results": {"r²SCAN": {"method": {"name": "r²SCAN supercell at one k-point, searched from several starting structures in PBEsol, corrected for its size, and set against HSE06's band edges, with the energies of the states that are stable or nearly so from a larger supercell of 128 atoms", "program": "VASP 6.6.1 for the supercells and the alignment of the band edges, and our DFT code for the host's permittivities, gap in HSE06 and competing phases, with our own scripts for the search, the relaxations and the size correction", "known_error": "As it's run here, 16 levels of single donors were 0.12 eV from measured ones on average, or 39% of their mean depth. It gave no value for 4 more, which may be the harder ones. The tests of the method as it's run here weren't blind: the calculation, and our rules for which values count, were refined after results on those cases had been seen, though nothing was fitted to them. With earlier builds and no larger supercell, a blind test missed our pass mark on 20 donors, whose depths were 0.15 eV from measured ones on average (75% of the mean depth). Formation energies were checked only for 8 interstitial 3d metals in Si, and were 0.43 eV (16%) from measured ones on average, and mostly too low.", "formation_energies": "They are VASP's, all lowered by 0.01 eV, which is our DFT code's difference from it on single points at a charge of +1, each with its own elements. That is because VASP's PAW files here are lighter."}, "values": {"host_band_gap_in_HSE06_eV": 4.53, "stable_charges": [1, 0], "further_charges_may_be_stable": true, "transition_levels": [{"charges": "+1/0", "above_valence_band_eV": null, "below_conduction_band_eV": null}], "formation_energy_with_fermi_level_at_valence_band_top_eV": {"+1": -2.21, "0": null, "-1": 6.73}, "formation_energy_with_fermi_level_in_mid_gap_eV": 0.06, "growth_for_these_energies": {"chemical_potentials_from_elements_at_0_K_eV": {"Sn": 0.0, "In": 0.0}, "in_equilibrium_with": ["the phases into which the crystal would decompose, in its place", "elemental In", "elemental Sn", "solid InN from the Materials Project"]}, "unpaired_electrons": {"+1": 0, "0": 1}}, "bader_charges": {"method": "Bader's partition of r²SCAN's density in our DFT code, on VASP's structures and spins, in units of e. They are usually much smaller than formal charges.", "by_the_cell's_charge": {"+1": {"guest": 2.02, "atom_that_it_replaces": 1.54, "nearest_neighbours": [{"element": "N", "count": 4, "mean_charge": -2.2, "in_the_perfect_crystal": -2.27}]}}}, "second_code": {"method": "Our DFT code repeated the stable states in r²SCAN as single points on VASP's structures and spins, with its own PAW files and its own energies of the elements. It then searched each for a lower electronic state, with the spin free and the atoms held. The structures, the band edges, any change in a larger supercell and any hydrogen-like estimate are taken from the first calculation, so those aren't checked. For a localised carrier only the closed shell at its structure was repeated, since its energy is taken from that.", "formation_energy_from_the_elements_in_mid_gap": {"VASP_eV": 0.07, "dft_eV": 0.06}, "search_by_charge": {"+1": "It found no state more than 0.05 eV lower."}}}, "HSE06": {"method": {"name": "HSE06 supercell at one k-point, with the atoms relaxed from where r²SCAN left them after a search in PBEsol, and corrected for its size, with r²SCAN's changes of energy in a larger supercell of 128 atoms", "program": "Our DFT code, after the semilocal runs in VASP 6.6.1, with our own scripts for the search, the relaxations and the size correction", "known_error": "As it's run here, 19 levels of single donors were 0.10 eV from measured ones on average, or 32% of their mean depth. It gave no value for 1 more, which may be the harder ones. The tests of the method as it's run here weren't blind: the calculation, and our rules for which values count, were refined after results on those cases had been seen, though nothing was fitted to them. With an earlier build of VASP, no larger supercell and the atoms held, a blind test missed our pass mark on 20 donors, whose depths were 0.13 eV from measured ones on average (59% of the mean depth)."}, "values": {"host_band_gap_eV": 4.54, "stable_charges": null, "transition_levels": [{"charges": "+1/-1", "above_valence_band_eV": null, "below_conduction_band_eV": null}]}}, "DD-RSH-CAM": {"method": {"name": "DD-RSH-CAM supercell at one k-point, with the atoms relaxed from where r²SCAN left them after a search in PBEsol, and corrected for its size, with r²SCAN's changes of energy in a larger supercell of 128 atoms", "program": "Our DFT code, after the semilocal runs in VASP 6.6.1, with our own scripts for the search, the relaxations and the size correction", "known_error": "As it's run here, 20 levels of single donors were 0.15 eV from measured ones on average, or 50% of their mean depth, and mostly too deep. The tests of the method as it's run here weren't blind: the calculation, and our rules for which values count, were refined after results on those cases had been seen, though nothing was fitted to them. With an earlier build of VASP, no larger supercell and the atoms held, a blind test missed our pass mark on 17 donors, whose depths were 0.19 eV from measured ones on average (79% of the mean depth)."}, "values": {"host_band_gap_eV": 5.22, "stable_charges": [1, -1], "further_charges_may_be_stable": true, "transition_levels": [{"charges": "+1/-1", "above_valence_band_eV": 4.98, "below_conduction_band_eV": 0.23}]}}}, "agreement": "The functionals r²SCAN and DD-RSH-CAM agree that this defect can turn positive (a donor level), but not on whether it can also turn negative (an acceptor level): in r²SCAN it is stable at a charge of +1 and 0; in DD-RSH-CAM at +1 and −1. A level counts here however deep it is, and needn't dope the crystal. Further charges may be stable in each. The defect has no settled list of charges in HSE06. No level has a value in two of them. Levels that aren't settled in r²SCAN and HSE06 are left out of this comparison, and may differ more. These results aren't independent: the hybrids start from r²SCAN's structures and spins, or from each other's, and try no other charge, and r²SCAN takes HSE06's band edges.", "formation_energy_from_the_elements_in_mid_gap": {"about": "The guest comes from its element at 0 K, and any atom that it replaces returns to its own, so no compound limits their chemical potentials. The Fermi level is in the middle of HSE06's gap, and each method has its own lowest charge there. The elements have r²SCAN's structures and magnetic orders in each method, but for weak moments and moves worth under 0.05 eV, and any change that r²SCAN found in a larger supercell is added in each. Unless it's noted otherwise, the r²SCAN and rev-vdW-DF2 values are VASP's, shifted by our DFT code's difference from it on single points in r²SCAN. The HSE06 value comes from the same code and supercells as its levels, with no dispersion forces. The rev-vdW-DF2 value comes from single points in VASP on r²SCAN's structures and spins, at each charge within 0.5 eV of the lowest in r²SCAN. HSE06's and rev-vdW-DF2's formation energies haven't been checked against measurements.", "r²SCAN": {"program": "VASP, shifted towards our DFT code", "charge": 1, "energy_eV": 0.06}, "HSE06": {"program": "our DFT code", "charge": 1, "energy_eV": 0.01, "by_charge_with_fermi_level_at_valence_band_top_eV": {"+1": -2.26}}, "rev-vdW-DF2": {"program": "VASP, shifted towards our DFT code", "charge": 1, "energy_eV": -0.08}, "agreement": {"on_the_sign": "too near zero to tell", "spread_eV": 0.14}}, "explaining_quantities": {"about": "These are for the first supercell, and the charges that came out stable, except those whose energy is only an estimate. Each functional relaxes from the last one's structure, and stops once it's predicted to gain under 8 meV more (16 in r²SCAN, after its first step), so distances may be a few hundredths of an Å off its own minimum, or still the last one's. One k-point can split bonds that should be equal, by as much as 6% for a soft centre in a narrow gap, and so a splitting of that size doesn't show a real distortion. A guest's move off its site may be false too. Orbitals are Kohn–Sham ones at the supercell's one k-point, which misses the band edges, and count from that functional's own valence-band top with no correction for the cell's charge, so they aren't transition levels. The nearest atoms needn't all be bonded.", "host_band_edges_on_r²SCAN's_structure_with_the_mean_potentials_aligned": {"r²SCAN": {"valence_band_top_eV": 0.0, "conduction_band_bottom_eV": 3.81}, "HSE06": {"valence_band_top_eV": -0.63, "conduction_band_bottom_eV": 3.9}}, "host_static_permittivity_in_r²SCAN_principal_values": [8.3, 8.3, 9.5], "r²SCAN": {"moments_and_shares": "within VASP's atomic spheres", "nearest_atoms_of_the_replaced_atom_Å": {"N": [2.08, 2.08, 2.09, 2.11]}, "by_charge": {"+1": {"nearest_atoms_Å": {"N": [2.03, 2.04, 2.04, 2.06]}, "guest_off_its_site_Å": 0.02, "largest_move_of_a_host_atom_Å": 0.06, "the_cell's_moment_μB": 0, "highest_filled_orbital": {"eV": -0.19, "percent_on_the_guest": 0}, "lowest_empty_orbital": {"eV": 4.36, "percent_on_the_guest": 16}}, "0": {"is_settled": false, "nearest_atoms_Å": {"N": [2.09, 2.09, 2.13, 2.19]}, "guest_off_its_site_Å": 0.12, "largest_move_of_a_host_atom_Å": 0.14, "percent_of_the_trapped_carrier_on_the_guest": 31}}}, "HSE06": {"moments_and_shares": "Hirshfeld's and Voronoi's, in our DFT code", "nearest_atoms_of_the_replaced_atom_Å": {"N": [2.08, 2.08, 2.08, 2.11]}, "by_charge": {"+1": {"is_settled": false, "nearest_atoms_Å": {"N": [2.01, 2.01, 2.02, 2.04]}, "guest_off_its_site_Å": 0.01, "largest_move_of_a_host_atom_Å": 0.08, "the_cell's_moment_μB": 0, "highest_filled_orbital": {"eV": -0.19, "percent_on_the_guest": 0}, "lowest_empty_orbital": {"eV": 5.25, "percent_on_the_guest": 9}}, "-1": {"is_settled": false, "nearest_atoms_Å": {"N": [2.11, 2.11, 2.13, 2.72]}, "guest_off_its_site_Å": 0.08, "largest_move_of_a_host_atom_Å": 0.69, "the_cell's_moment_μB": 0, "highest_filled_orbital": {"eV": 2.83, "percent_on_the_guest": 29}, "lowest_empty_orbital": {"eV": 5.5, "percent_on_the_guest": 7}}}}, "DD-RSH-CAM": {"moments_and_shares": "Hirshfeld's and Voronoi's, in our DFT code", "nearest_atoms_of_the_replaced_atom_Å": {"N": [2.08, 2.08, 2.08, 2.11]}, "by_charge": {"+1": {"nearest_atoms_Å": {"N": [2.01, 2.01, 2.02, 2.04]}, "guest_off_its_site_Å": 0.01, "largest_move_of_a_host_atom_Å": 0.08, "the_cell's_moment_μB": 0, "highest_filled_orbital": {"eV": -0.2, "percent_on_the_guest": 0}, "lowest_empty_orbital": {"eV": 6.05, "percent_on_the_guest": 7}}, "-1": {"nearest_atoms_Å": {"N": [2.11, 2.11, 2.12, 2.74]}, "guest_off_its_site_Å": 0.07, "largest_move_of_a_host_atom_Å": 0.7, "the_cell's_moment_μB": 0, "highest_filled_orbital": {"eV": 2.99, "percent_on_the_guest": 31}, "lowest_empty_orbital": {"eV": 6.28, "percent_on_the_guest": 6}}}}}, "structure": {"host": {"relaxed_in": "r²SCAN", "relaxed_by": "our DFT code", "cell": {"a": 10.17, "b": 6.315, "c": 7.464, "beta": 132.77}, "sites": [["In", "2a", 0, 0, 0], ["Al", "2a", 0.0872, 0, 0.6678], ["Al", "2a", 0.5008, 0, 0.0076], ["Al", "2a", 0.5767, 0, 0.6676], ["Al", "4b", 0.2497, 0.2528, 0.5039], ["Al", "4b", 0.3373, 0.2498, 0.1753], ["N", "2a", 0.2086, 0, 0.0022], ["N", "2a", 0.277, 0, 0.6695], ["N", "2a", 0.6919, 0, 0.0059], ["N", "2a", 0.7506, 0, 0.6437], ["N", "4b", 0.0273, 0.2674, 0.1858], ["N", "4b", 0.439, 0.2528, 0.5054]], "starting_structure": "an ordered model of a disordered alloy, made by putting other elements into a structure from the Materials Project or the Crystallography Open Database and relaxing it with the learned potential PET-OMat"}, "defect_in_r²SCAN": {"supercell_vectors_Å": [[-5.07, 6.315, 5.478], [5.07, 6.315, -5.478], [-5.1, 6.315, -5.481]], "the_16_nearest_atoms_from_the_guest_by_charge_Å": {"+1": [["N", -0.64, -1.65, 0.99], ["N", -0.64, 1.67, 0.99], ["N", -0.7, 0.01, -1.92], ["N", 2.06, 0.01, 0.01], ["N", -3.15, 0.01, 0.03], ["Al", -0.01, -1.58, -2.73], ["Al", -2.56, -1.58, 0.96], ["Al", 2.55, -1.59, 0.97], ["Al", -2.56, 1.59, 0.96], ["Al", -0.01, 1.59, -2.73], ["Al", 2.55, 1.6, 0.97], ["Al", -0.01, -3.17, 0.02], ["Al", 2.59, 0.01, -1.85], ["Al", -0.01, 3.19, 0.03], ["Al", 0.0, -1.58, 2.77], ["Al", -2.63, 0.01, -1.83]], "0, not settled": [["N", -0.75, -1.59, 1.13], ["N", -0.7, 1.66, 1.06], ["N", -0.89, 0.1, -1.93], ["N", 2.19, 0.09, 0.15], ["Al", -0.09, -1.48, -2.62], ["Al", 2.52, 0.07, -1.72], ["Al", -0.09, -3.07, 0.13], ["Al", -0.1, 1.64, -2.64], ["Al", 2.51, -1.52, 1.07], ["Al", -0.08, 3.2, 0.12], ["Al", 2.52, 1.67, 1.08], ["Al", -2.63, -1.5, 1.06], ["Al", -2.6, 1.63, 1.04], ["N", -3.24, 0.07, 0.12], ["Al", -0.07, -1.52, 2.87], ["Al", -2.74, 0.08, -1.75]]}}}, "notes": {"on all the methods": ["Charges from +1 to −1 were calculated, in a supercell of 64 atoms whose images lie 9.8 Å apart. There, at one mean-value k-point, away from Γ, VASP relaxed 36 defect structures with PBEsol, and then, with r²SCAN, the best at each charge that the defect held. A relaxation stops, often at its first step in the second functional, once it is predicted to gain under 4 meV more in the first or 8 meV in the second (16 after its first step), and that gain is counted. One that runs out of steps may have up to 50 meV left. The size correction (after Kumagai and Oba) uses a static permittivity of 8.3 to 9.5 by axis. Of the structures in PBEsol, 20 began from random distortions, at charges of +1, 0 and −1. Where PBEsol left other forms near the best there, the lowest few were relaxed in r²SCAN too. Last, three in PBEsol began from the best structure of a nearby charge. That stage found no clearly lower state that is counted.", "Only the nearest neighbours are listed, so longer bonds may be left out.", "Every value leaves out spin–orbit coupling, which in r²SCAN hardly changes the host's gap.", "The host was relaxed with its symmetry kept. On a coarser k-mesh that both codes took, VASP's gap with the supercell's PAW files differs from our DFT code's in HSE06 by −0.011 eV (−0.2%), and in DD-RSH-CAM by −0.041 eV (−0.8%). The conduction-band bottom is set by our DFT code's gap, so depths below it from VASP's cells would change by as much against VASP's own.", "DD-RSH-CAM's share of exact exchange comes from the electronic permittivity in r²SCAN, and wasn't made self-consistent. Fitted to the screening in the random-phase approximation on r²SCAN's bands, its inverse range is 1.43 Å⁻¹.", "The search can still miss a lower structure. In 91 settled defects of a random sample, twelve further random starting structures at each charge that they held lowered the least energy at some Fermi level by over 0.1 eV in 11, in r²SCAN's first supercell. The median of those falls was 0.4 eV (17% of the gap), and the largest 1.9 eV. Counting unstable charges too, 27 of 424 states fell by over 0.1 eV. This record's values include no such further random structures.", "To scale any error here, 0.1 eV is 2.2% of this crystal's gap in HSE06. The tests and other runs of ours that the methods' notes cite mostly used earlier builds of the programs."], "on r²SCAN": ["Aligned by the mean electrostatic potential, HSE06's valence-band top lies 0.63 eV below r²SCAN's, and its conduction-band bottom 0.09 eV above r²SCAN's, whose gap is 3.81 eV with the supercell's settings. Unless it is said below, a deep level stays put while those edges move, so its depth changes by that edge's shift.", "With r²SCAN, VASP also relaxed the states that are stable or nearly so in a larger supercell, of 128 atoms whose images lie 12.0 Å apart, and corrected them likewise. That changed their energies by −0.01 eV at +1 and −0.03 eV at 0 with the electron trapped. The results include those changes, while the structures and the relaxation that follows a capture are the first cell's. Any other charge takes the change of the nearest one that was repeated without a trapped carrier. Counting from the valence-band top, the first cell alone gave (+1/0) at 4.06 eV. Not all of that is settled.", "It isn't known whether the defect can turn negative.", "At a charge of +1, it has 4 N at 2.03 to 2.06 Å, where In had 4 N at 2.08 to 2.11 Å. At a charge of 0 the defect has the localised electron. 31% of its orbital is on one Sn, with 49% in all on three N nearby. The Sn's 4 bonds to N, of 2.03 to 2.06 Å, lengthen by between 0.05 and 0.13 Å.", "At a charge of −1 it or the atoms near it can rearrange, but the best such structure that was found misses being stable by 0.37 eV where it comes nearest: it has 3 N at 2.14 Å, where In had 4 N at 2.08 to 2.11 Å (of which 1 N is now 2.72 Å away).", "By these energies the crystal can't form from N₂ at 1000 K and 1 bar (−1.03 eV for N), so, of the growths that its competing phases allow, the one that needs the least of that gas is taken, whether or not it is the best. These energies put the crystal 45 meV per atom above its competing phases of other formulas, so it is taken as level with them, which narrows the chemical potentials' range or fixes them.", "The following capture's numbers are only for information, and aren't settled, since the energy of one of its two charges isn't. At a charge of 0 the defect can capture a hole from the valence-band top, which frees 4.04 eV. The atoms then move, by 1.9 amu^½ Å in mass-weighted distance, and give 1.04 eV to phonons, so the emission peaks at 3.00 eV. Of that relaxation, 0.23 eV is the correction for the cell's size, mostly for the ions' polarisation beyond it. The motion and its forces are only those within the cell. By the forces that set off that motion, the phonons' mean energy is 72 meV, and so the Huang–Rhys factor is 14. That makes the band 0.64 eV wide at half its height in the cold, and 0.69 eV at 300 K. The two states' parabolas cross 2.2 eV up, which is the classical barrier to capture without light. Any error in HSE06's gap passes into these energies.", "At a charge of 0 the electron is loosely trapped. In our tests such ones came out up to 1.1 eV deeper than in HSE06, so that charge's energy and levels aren't settled.", "These numbers aren't settled, and are only for information. With the Fermi level at the valence-band top, the formation energy came out at 1.83 eV at a charge of 0. A localised carrier's energy is from an orbital of the distorted cell without it, and moves with its band edge from r²SCAN to HSE06. Counted from the valence-band top, the runs put the level (+1/0) at 4.04 eV.", "With the Fermi level less than 2.21 eV above the valence-band top its energy is below zero, so it would form until it had pushed the Fermi level back.", "HSE06 often makes so wide a gap too narrow, by a few tenths of an eV or, in the widest, by over 2 eV, so levels may lie further from one edge or both than is given, and one just inside the true gap may be missed. The edges' error also passes into the formation energies of charged states, and of those with a shallow or localised carrier.", "The chemical potentials rest on energies at 0 K in r²SCAN, by our DFT code, of the elements, the host and any competing phases, each relaxed within its symmetry and searched for lower magnetic states in small cells. Those phases were picked from lists of known and predicted crystals by earlier calculations and learned potentials' estimates, so one may have been missed. Unmeasured cells that seem to be only the host with a little of the guest weren't counted."], "on HSE06": ["Our DFT code then relaxed the perfect cell and four of the defect's structures in HSE06, on the same lattice. The perfect cell's atoms moved by up to 0.01 Å, which gained 0.01 eV, and the defect's structures were given the same moves beforehand. The valence-band top and the gap of 4.54 eV are HSE06's by our DFT code for the crystal's own cell, whose atoms were relaxed likewise, but on a k-mesh and with its symmetry kept. That widened the gap by 0.01 eV.", "At each structure's end our DFT code searched for a lower electronic state, with the net spin free. The atoms were held in that search, so it can miss a state that is lower only once they have moved. For the states that count it found none more than 0.03 eV lower.", "With r²SCAN, VASP also relaxed the states that are stable or nearly so in a larger supercell, of 128 atoms whose images lie 12.0 Å apart, and corrected them likewise. That changed their energies by −0.01 eV at +1 and −0.03 eV at 0. HSE06 wasn't run in that cell, and its energies at those charges are given the same changes. Any other charge takes the change of the nearest one that was repeated without a trapped carrier. Where its own electron is spread and not trapped, that state takes the change of the one without it.", "As the Fermi level rises through the gap, the defect's charge seems to go from +1 to −1. (+1/−1) isn't settled: at a charge of 0, the study in r²SCAN, with self-interaction taken out, traps its electron, and the hybrid binds it less than that study does, and by under 0.6 eV if at all, starting from a structure from that study. Whatever that state's energy, the charges +1 and −1 cross 4.41 eV above the valence-band top and 0.13 eV below the conduction-band bottom, so the donor level is at least that deep. The charge of −1 may not be stable at all, since the state at a charge of 0 may lie lower.", "Counting from the valence-band top, the study from r²SCAN's energies, in HSE06's gap of 4.53 eV on r²SCAN's structure, has (+1/0) at 4.04 eV. That study's energy at a charge of 0 isn't plain r²SCAN's, whose self-interaction tends to spread a carrier. The trapped electron's energy is taken from its orbital, as calculated in the same structure without that carrier. Not all of that study's levels are settled.", "At a charge of +1, it has 4 N at 2.01 to 2.04 Å, where In had 4 N at 2.07 to 2.10 Å. At a charge of −1, it has 3 N at 2.12 Å, where In had 4 N at 2.07 to 2.10 Å (of which 1 N is now 2.72 Å away).", "The defect's own relaxation in HSE06 gained 0.02 eV at +1 and 0.02 eV at −1. With self-interaction taken out, the study in r²SCAN traps an electron 0.49 eV from the conduction-band bottom, at a charge of 0. Methods can differ by half an eV or more on such a carrier, even on one structure.", "These further numbers aren't settled. A state at a charge of 0 isn't counted, since a carrier is bound less than in r²SCAN with its self-interaction taken out. If it is counted, then by HSE06's own states, at +1, 0 and −1, the metastable (+1/0) lies 0.04 eV below the conduction-band bottom.", "No starting structure put a second electron into the first one's distortion, so a state with two may lie lower than any here, which would deepen its level or add one.", "HSE06 often makes so wide a gap too narrow, by a few tenths of an eV or, in the widest, by over 2 eV, so levels may lie further from one edge or both than is given, and one just inside the true gap may be missed."], "on DD-RSH-CAM": ["Our DFT code then relaxed the perfect cell and four of the defect's structures in DD-RSH-CAM, on the same lattice. The perfect cell's atoms moved by up to 0.01 Å, which gained 0.01 eV, and the defect's structures were given the same moves beforehand. The valence-band top and the gap of 5.22 eV are DD-RSH-CAM's by our DFT code for the crystal's own cell, whose atoms were relaxed likewise, but on a k-mesh and with its symmetry kept. That widened the gap by 0.01 eV. DD-RSH-CAM's share of exact exchange falls from 100% at short range to 22% at long range, which is the inverse of the crystal's electronic permittivity, and is half way between at 0.3 Å.", "At each structure's end our DFT code searched for a lower electronic state, with the net spin free. The atoms were held in that search, so it can miss a state that is lower only once they have moved. For the states that count it found none more than 0.03 eV lower.", "With r²SCAN, VASP also relaxed the states that are stable or nearly so in a larger supercell, of 128 atoms whose images lie 12.0 Å apart, and corrected them likewise. That changed their energies by −0.01 eV at +1 and −0.03 eV at 0. DD-RSH-CAM wasn't run in that cell, and its energies at those charges are given the same changes. Any other charge takes the change of the nearest one that was repeated without a trapped carrier. Where its own electron is spread and not trapped, that state takes the change of the one without it.", "As the Fermi level rises through the gap, the defect's charge goes from +1 to −1. (+1/−1) lies 4.98 eV above the valence-band top and 0.23 eV below the conduction-band bottom. It takes more than one electron at once, but there the charge 0 lies 0.07 eV higher, so near that a negative U isn't shown.", "Counting from the valence-band top, the study from r²SCAN's energies, in HSE06's gap of 4.5 eV, has (+1/0) at 4.04 eV. That puts (+1/0) 0.49 eV below HSE06's conduction-band bottom. That study's energy at a charge of 0 isn't plain r²SCAN's, whose self-interaction tends to spread a carrier. The trapped electron's energy is taken from its orbital, as calculated in the same structure without that carrier. Not all of that study's levels are settled.", "At a charge of +1, it has 4 N at 2.01 to 2.04 Å, where In had 4 N at 2.07 to 2.11 Å. At a charge of −1, it has 3 N at 2.11 Å, where In had 4 N at 2.07 to 2.11 Å (of which 1 N is now 2.74 Å away).", "The defect's own relaxation in DD-RSH-CAM gained 0.02 eV at +1, 0.06 eV at 0 and 0.02 eV at −1. With self-interaction taken out, the study in r²SCAN traps an electron 0.49 eV from the conduction-band bottom, at a charge of 0. Methods can differ by half an eV or more on such a carrier, even on one structure.", "The following capture's numbers are only for information, and aren't settled, since one of its two states isn't counted as stable. At a charge of −1 the defect can capture a hole from the valence-band top, which frees 4.91 eV. The atoms then move, by 3.8 amu^½ Å in mass-weighted distance, and give 1.39 eV to phonons, so the emission peaks at 3.52 eV. Of that relaxation, 0.22 eV is the correction for the cell's size, mostly for the ions' polarisation beyond it. The motion and its forces are only those within the cell. By the forces that set off that motion, the phonons' mean energy is 55 meV, and so the Huang–Rhys factor is 25. That makes the band 0.65 eV wide at half its height in the cold, and 0.74 eV at 300 K. The two states' parabolas cross 2.2 eV up, which is the classical barrier to capture without light. Any error in DD-RSH-CAM's gap passes into these energies. This capture is at the level (0/−1), 4.91 eV above the valence-band top and 0.31 eV below the conduction-band bottom. That isn't among the levels above, since the state at a charge of 0 misses being stable by 0.07 eV where it comes nearest. In that state, with one unpaired electron and 62% of the atoms' spin on one Sn and three N, it has 4 N at 2.07 to 2.12 Å, where In had 4 N at 2.07 to 2.11 Å.", "No starting structure put a second electron into the first one's distortion, so a state with two may lie lower than any here, which would deepen its level or add one."]}, "run_times": ["HSE06 single point, with a search for lower states, in our DFT code (64 atoms): 89 s on 8 vCPUs (AMD EPYC).", "HSE06 relaxation, with a search for lower states, in our DFT code, 5 runs (64 atoms): 68 to 675 s each on 8 vCPUs (AMD EPYC, Intel Xeon).", "HSE06 band edges of the host in our DFT code (16 atoms): 20 s on 16 vCPUs (AMD EPYC).", "HSE06 relaxation of the host's own cell in our DFT code (16 atoms): 82 s on 8 vCPUs (Intel Xeon).", "HSE06 band edges of the host in our DFT code (16 atoms): 69 s on 8 vCPUs (Intel Xeon).", "DD-RSH-CAM single point, with a search for lower states, in our DFT code, 2 runs (64 atoms): 201 to 553 s each on 8 vCPUs (AMD EPYC, Intel Xeon).", "DD-RSH-CAM relaxation, with a search for lower states, in our DFT code, 6 runs (64 atoms): 85 to 1,308 s each on 8 vCPUs (AMD EPYC, Intel Xeon).", "DD-RSH-CAM band edges of the host in our DFT code (16 atoms): 29 s on 16 vCPUs (AMD EPYC).", "DD-RSH-CAM relaxation of the host's own cell in our DFT code (16 atoms): 123 s on 8 vCPUs (Intel Xeon).", "DD-RSH-CAM band edges of the host in our DFT code (16 atoms): 55 s on 8 vCPUs (Intel Xeon).", "HSE06 single point of a reference in our DFT code, 2 runs (1 to 2 atoms): 24 to 26 s each on 8 vCPUs (AMD EPYC).", "r²SCAN single point, with a search for lower states, in our DFT code, 3 runs (64 atoms): 17 to 39 s each on 8 vCPUs (AMD EPYC, Intel Xeon).", "r²SCAN single point of a reference in our DFT code, 2 runs (1 to 2 atoms): 5 s each on 8 vCPUs (AMD EPYC)."]}